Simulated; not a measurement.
{"formula": "Ag2BiSbS4", "space_group": "Imma", "property": "Mössbauer parameters", "of": {"nucleus": "121Sb"}, "method": {"name": "r²SCAN", "program": "dft", "known_error": "In our tests its isomer shifts missed 16 measured ones by 0.5 mm/s on average, and its quadrupole couplings missed 83 measured ones of various elements, three of them Sb's, by 10% in the median."}, "notes": ["The parameters are for atoms at rest. Velocities are for the γ ray of 37.13 keV. The coupling is eQVzz, for the ground level's tabulated quadrupole moment Q of −543 mb (Stone, IAEA, INDC(NDS)-0833, 2021).", "The isomer shift is against InSb, from the density at the nucleus by a straight line that is fitted to the measured shifts of 16 sites. In our tests that line put InSb itself at +0.47 mm/s, and not at zero. How well it ranks similar crystals hasn't been tested.", "Spin–orbit coupling is left out, which can move the gradients at and beside Bi and Sb. In our tests it moved some heavy elements' by next to nothing, and Bi's in Bi₂Se₃ by over half.", "The remaining notes are on the crystal's structure and ground state.", "r²SCAN puts Cu's and Ag's filled d levels too high, so such a compound's gap is typically 0.6 to 1.1 eV too narrow, and can close.", "With spin–orbit coupling a gap in r²SCAN is usually too narrow, so it needn't be nearer the real one than the gap without."], "structure": {"cell": {"a": 7.874, "b": 7.937, "c": 11.179}, "sites": [["Ag", "4a", 0, 0, 0], ["Ag", "4c", 0.25, 0.25, 0.25], ["Bi", "4b", 0, 0, 0.5], ["Sb", "4d", 0.25, 0.25, 0.75], ["S", "8h", 0, 0.002, 0.7528], ["S", "8i", 0.2445, 0.25, 0.999]], "relaxed_in": "r²SCAN", "starting_structure": "a calculated one from the Alexandria database"}, "values": {"sites": {"Sb": {"isomer_shift_mm_per_s": -8.43, "quadrupole_coupling_mm_per_s": 0.5, "Vzz_1e21_V_per_m2": -1.14, "asymmetry": 0.34, "Vzz_axis": "at 54° to its shortest bond (to S)"}}}, "ground_state": {"method": "r²SCAN", "program": "dft", "energy_above_hull_meV_per_atom": 46, "magnetic_order": "none"}, "notes_on_the_results": {"notes": ["By Löwdin's projections, Sb's valence shell holds 1.95 s and 2.30 p electrons, of which the p orbital along the axis of Vzz holds 0.78 electrons, and the two across it 0.76 each on average. These counts move charge from anions to cations, so they compare only between sites with like neighbours, and to about 0.03 electron. In our tests an imbalance of under 0.2 electron followed the gradient poorly. In a few test crystals an s electron was worth about −19 mm/s of shift, and a p electron +1."]}, "run_times": {"this_property": ["r²SCAN single point with electric field gradients (16 atoms, 5×5×5 k-mesh): 23 s on 4 vCPUs (AMD EPYC).", "r²SCAN single point (16 atoms, 5×5×5 k-mesh): 34 s on 4 vCPUs (AMD EPYC).", "Together these used 3.8 vCPU-minutes."]}}